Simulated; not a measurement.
{"material": "Hf on 6H-SiC(0001)", "family": "contacts to silicon carbide", "design": {"semiconductor": "6H-SiC", "face": "(0001)", "contact": "Hf"}, "name": "Hf on 6H-SiC(0001)", "semiconductor": "6H-SiC", "semiconductor_face": "(0001)", "contact": "Hf", "contact_structure": "hcp", "contact_space_group": "P6_3/mmc", "spin": "none, so any magnetic order is left out", "terminating_element": null, "segregated_element": null, "method": "Periodic cells of alternating semiconductor and contact, each with two interfaces and its own orientation of the contact, which takes the strain. The learned potential PET-MAD chose each cell's endings and arrangement. Our DFT code then relaxed all but the semiconductor's middle in r²SCAN (PAW, 480 eV). A barrier joins r²SCAN's Fermi level to the bulk's HSE06 band edges through the electrostatic potential in that middle, with spin–orbit coupling in the valence edge. It is the named face's, and the interface energy is the mean of that face's and the opposite one's. The interface energy is against the bulk semiconductor and the strained contact, whose strain energy is the learned potential's, at the chemical potentials given, which are in the middle of any range that is left free, and against the pure element for any added atoms. That with no reservoir has each cell at the potentials that favour it least, of those that the two crystals allow. A relaxation has settled once its forces are under 0.12 eV/Å and the next step promises under 0.03 eV, or once they are under 0.35 eV/Å and two steps have gained under 0.03 eV.", "check_against_measurements": {"summary": "This method failed its comparison with measurements on such contacts. Against 8 published barriers of cleanly laid or reacted contacts on bare 6H-SiC, it was 0.39 eV off (root mean square), and 0.18 eV too high on average. Seven more, on oxygen-covered 3C-SiC, were 0.71 eV too low. Over all 15, the difference between two contacts was 0.51 eV off, which is worse than the 0.41 eV of predicting none, and had the right sign in only 12 of 23 pairs that differ by 0.2 eV or more. Most compounds, and interface energies, are unchecked. The calculated gaps are 0.11 to 0.14 eV under the measured ones in Hara's thesis (Kyoto University). So these values are this method's, and aren't known to be a real contact's.", "properties": {}}, "notes": ["on this polar face the barrier is rough, as the potential's slope in the semiconductor's middle is followed in a straight line to the face", "every interface is clean and at 0 K; the search lets the outer 3 to 4 Å of each crystal mix, which for a reactive metal can take up most or all of the contact, as that may be only 11 Å thick", "the search is short and can miss the lowest arrangement, and the barriers have no image lowering or band bending", "the k-mesh is shifted to leave out the zone's centre, so states at a band's very edge aren't sampled; a negative barrier means that the Fermi level lies in the band, and its size is rough", "VASP supplied the band edges' small steps from the k-mesh to the true extrema, and the spin–orbit shift", "the search could add or remove outer atoms, so the element that meets the contact needn't be the one that usually ends this face"], "caution": "Some of these results are doubtful; see the notes after them.", "electron_barrier_eV": 0.75, "hole_barrier_eV": 2.16, "hse06_band_gap_eV": 2.91, "interface_energy_J_per_m2": 0.06, "interface_energy_with_no_reservoir_J_per_m2": 0.13, "values_are": "means over the cells", "cells_without_a_result": 0, "barrier_standard_error_eV": 0.16, "barrier_standard_error_is": "from the 0.27 eV by which such a contact's cells usually scatter", "chemical_potentials_against_the_elements_eV": {"Si": -0.36, "C": -0.36, "Hf": 0.0}, "cells": [{"contact_face": "(10-10)", "contact_strains_percent": [5.7, -3.8], "area_angstrom2": 32.8, "formula": "C36Hf20Si36", "electron_barrier_eV": 0.79, "hole_barrier_eV": 2.11, "interface_energy_J_per_m2": 0.04, "rough_electron_barrier_at_the_opposite_face_eV": 0.23, "k_mesh": [6, 6, 1], "largest_force_eV_per_angstrom": 0.083, "relaxation_settled": true, "thickest_mixed_layer_angstrom": 0.0, "contact_atoms": 20, "contact_atoms_over_3.6_angstrom_from_the_semiconductors": 12, "structure_from_the_learned_potential": {"lattice_angstrom": [[6.153, 0.0, 0.0], [-3.077, 5.329, 0.0], [3.085, -0.027, 35.034]], "species": ["Hf", "Hf", "Hf", "Hf", "Hf", "Hf", "C", "C", "C", "C", "Si", "Si", "Si", "Si", "C", "C", "C", "C", "Si", "Si", "Si", "Si", "C", "C", "C", "C", "Si", "Si", "Si", "Si", "C", "C", "C", "C", "Si", "Si", "Si", "Si", "C", "C", "C", "C", "Si", "Si", "Si", "Si", "C", "C", "C", "C", "Si", "Si", "Si", "Si", "C", "C", "C", "C", "Si", "Si", "Si", "Si", "C", "C", "C", "C", "Si", "Si", "Si", "Si", "C", "C", "C", "C", "Si", "Si", "Si", "Si", "Hf", "Hf", "Hf", "Hf", "Hf", "Hf", "Hf", "Hf", "Hf", "Hf", "Hf", "Hf", "Hf", "Hf"], "cartesian_positions_angstrom": [[1.532, 4.447, -14.659], [3.07, 1.782, -14.659], [-1.54, 2.664, -12.124], [-0.002, -0.0, -12.124], [1.536, 2.664, -12.123], [-0.002, 5.329, -12.123], [4.614, 0.888, -10.392], [3.076, 3.552, -10.392], [1.538, 0.888, -10.392], [-0.001, 3.552, -10.392], [-1.539, 4.441, -9.736], [-0.001, 1.776, -9.736], [3.076, 1.776, -9.736], [1.538, 4.441, -9.736], [-1.54, 4.44, -7.867], [-0.001, 1.776, -7.867], [3.076, 1.775, -7.867], [1.538, 4.44, -7.867], [3.076, -0.001, -7.225], [1.537, 2.663, -7.224], [-0.001, -0.001, -7.224], [-1.54, 2.663, -7.224], [-0.002, -0.001, -5.348], [4.614, 2.664, -5.348], [3.075, 0.0, -5.348], [1.537, 2.664, -5.348], [1.537, 4.441, -4.712], [3.076, 1.776, -4.712], [-1.539, 4.441, -4.712], [-0.001, 1.776, -4.712], [1.538, 4.441, -2.831], [3.077, 1.776, -2.831], [-1.538, 4.441, -2.831], [0.0, 1.776, -2.831], [0.0, 3.553, -2.204], [1.538, 0.888, -2.204], [3.077, 3.553, -2.204], [4.615, 0.888, -2.204], [0.0, 3.553, -0.317], [1.538, 0.888, -0.317], [3.077, 3.553, -0.317], [4.615, 0.888, -0.317], [0.0, 0.0, 0.314], [4.615, 2.664, 0.314], [3.077, 0.0, 0.314], [1.538, 2.664, 0.314], [0.0, 0.0, 2.206], [4.615, 2.664, 2.206], [3.077, 0.0, 2.206], [1.538, 2.664, 2.206], [0.0, 3.553, 2.831], [1.538, 0.888, 2.831], [3.077, 3.553, 2.831], [4.615, 0.888, 2.831], [0.0, 3.553, 4.726], [1.538, 0.889, 4.726], [3.076, 3.553, 4.725], [4.615, 0.888, 4.725], [1.538, 4.441, 5.345], [3.077, 1.777, 5.345], [-1.539, 4.441, 5.345], [-0.001, 1.776, 5.345], [-1.538, 4.442, 7.245], [-0.0, 1.778, 7.245], [1.538, 4.442, 7.244], [3.077, 1.778, 7.244], [-1.539, 2.666, 7.864], [-3.077, 5.33, 7.864], [0.0, 5.331, 7.864], [1.538, 2.666, 7.864], [-1.54, 2.665, 9.772], [-3.079, 5.33, 9.772], [-0.002, 5.33, 9.772], [1.536, 2.665, 9.772], [3.076, 1.777, 10.375], [1.538, 4.442, 10.375], [-1.539, 4.441, 10.375], [-0.001, 1.777, 10.375], [3.081, -0.002, 12.529], [1.543, 2.663, 12.529], [4.62, 2.663, 12.529], [3.081, 5.327, 12.529], [-0.0, 3.547, 15.127], [1.538, 0.883, 15.127], [3.077, 3.547, 15.127], [4.615, 0.882, 15.127], [1.538, 2.656, 17.742], [-0.0, 5.321, 17.742], [3.075, 5.32, 17.748], [4.614, 2.655, 17.748], [1.54, 4.42, 20.374], [3.078, 1.755, 20.374]]}, "structure_relaxed_in_r2scan": {"lattice_angstrom": [[6.153, 0.0, 0.0], [-3.077, 5.329, 0.0], [3.086, -0.011, 35.053]], "species": ["Hf", "Hf", "Hf", "Hf", "Hf", "Hf", "C", "C", "C", "C", "Si", "Si", "Si", "Si", "C", "C", "C", "C", "Si", "Si", "Si", "Si", "C", "C", "C", "C", "Si", "Si", "Si", "Si", "C", "C", "C", "C", "Si", "Si", "Si", "Si", "C", "C", "C", "C", "Si", "Si", "Si", "Si", "C", "C", "C", "C", "Si", "Si", "Si", "Si", "C", "C", "C", "C", "Si", "Si", "Si", "Si", "C", "C", "C", "C", "Si", "Si", "Si", "Si", "C", "C", "C", "C", "Si", "Si", "Si", "Si", "Hf", "Hf", "Hf", "Hf", "Hf", "Hf", "Hf", "Hf", "Hf", "Hf", "Hf", "Hf", "Hf", "Hf"], "cartesian_positions_angstrom": [[1.547, 4.436, -14.656], [3.085, 1.772, -14.656], [-1.539, 2.665, -12.118], [-0.0, 0.0, -12.118], [1.538, 2.664, -12.118], [-0.0, 5.329, -12.118], [4.615, 0.888, -10.398], [3.076, 3.553, -10.398], [1.538, 0.888, -10.397], [-0.0, 3.553, -10.397], [-1.538, 4.441, -9.751], [-0.0, 1.776, -9.751], [3.077, 1.776, -9.751], [1.538, 4.441, -9.751], [-1.538, 4.441, -7.869], [0.0, 1.776, -7.869], [3.077, 1.776, -7.869], [1.539, 4.441, -7.869], [3.077, -0.001, -7.235], [1.538, 2.664, -7.235], [0.0, 0.0, -7.236], [-1.538, 2.664, -7.236], [-0.001, 0.0, -5.346], [4.615, 2.665, -5.346], [3.076, 0.001, -5.345], [1.538, 2.665, -5.346], [1.538, 4.441, -4.716], [3.076, 1.777, -4.716], [-1.539, 4.441, -4.716], [-0.0, 1.776, -4.716], [1.538, 4.441, -2.831], [3.077, 1.776, -2.831], [-1.538, 4.441, -2.831], [0.0, 1.776, -2.831], [0.0, 3.553, -2.204], [1.538, 0.888, -2.204], [3.077, 3.553, -2.204], [4.615, 0.888, -2.204], [0.0, 3.553, -0.317], [1.538, 0.888, -0.317], [3.077, 3.553, -0.317], [4.615, 0.888, -0.317], [0.0, 0.0, 0.314], [4.615, 2.664, 0.314], [3.077, 0.0, 0.314], [1.538, 2.664, 0.314], [0.0, 0.0, 2.206], [4.615, 2.664, 2.206], [3.077, 0.0, 2.206], [1.538, 2.664, 2.206], [0.0, 3.553, 2.831], [1.538, 0.888, 2.831], [3.077, 3.553, 2.831], [4.615, 0.888, 2.831], [-0.0, 3.552, 4.717], [1.538, 0.888, 4.717], [3.076, 3.552, 4.717], [4.614, 0.888, 4.717], [1.538, 4.44, 5.344], [3.076, 1.776, 5.345], [-1.539, 4.44, 5.344], [-0.001, 1.776, 5.344], [-1.539, 4.441, 7.233], [-0.001, 1.776, 7.232], [1.538, 4.441, 7.233], [3.076, 1.776, 7.233], [-1.539, 2.665, 7.863], [-3.077, 5.329, 7.863], [-0.001, 5.329, 7.863], [1.537, 2.664, 7.863], [-1.538, 2.663, 9.754], [-3.076, 5.327, 9.754], [0.0, 5.327, 9.754], [1.539, 2.663, 9.754], [3.078, 1.774, 10.396], [1.54, 4.438, 10.396], [-1.537, 4.438, 10.396], [0.001, 1.774, 10.396], [3.074, -0.001, 12.563], [1.536, 2.664, 12.563], [4.612, 2.664, 12.563], [3.074, 5.328, 12.563], [-0.002, 3.551, 15.134], [1.536, 0.887, 15.134], [3.074, 3.551, 15.134], [4.613, 0.887, 15.134], [1.545, 2.658, 17.782], [0.007, 5.322, 17.782], [3.084, 5.322, 17.782], [4.622, 2.657, 17.782], [1.556, 4.425, 20.397], [3.094, 1.761, 20.397]]}}, {"contact_face": "(0001)", "contact_strains_percent": [-3.8, -3.8], "area_angstrom2": 24.6, "formula": "C27Hf21Si27", "electron_barrier_eV": 0.79, "hole_barrier_eV": 2.12, "interface_energy_J_per_m2": 0.03, "rough_electron_barrier_at_the_opposite_face_eV": 0.22, "k_mesh": [6, 6, 1], "largest_force_eV_per_angstrom": 0.066, "relaxation_settled": true, "thickest_mixed_layer_angstrom": 0.0, "contact_atoms": 21, "contact_atoms_over_3.6_angstrom_from_the_semiconductors": 15, "structure_from_the_learned_potential": {"lattice_angstrom": [[0.0, 5.329, 0.0], [-4.615, -2.664, 0.0], [-1.519, -2.693, 40.185]], "species": ["Hf", "Hf", "Hf", "Hf", "Hf", "Hf", "C", "C", "C", "Si", "Si", "Si", "C", "C", "C", "Si", "Si", "Si", "C", "C", "C", "Si", "Si", "Si", "C", "C", "C", "Si", "Si", "Si", "C", "C", "C", "Si", "Si", "Si", "C", "C", "C", "Si", "Si", "Si", "C", "C", "C", "Si", "Si", "Si", "C", "C", "C", "Si", "Si", "Si", "C", "C", "C", "Si", "Si", "Si", "Hf", "Hf", "Hf", "Hf", "Hf", "Hf", "Hf", "Hf", "Hf", "Hf", "Hf", "Hf", "Hf", "Hf", "Hf"], "cartesian_positions_angstrom": [[-3.085, 1.781, -14.659], [-1.547, -0.883, -14.659], [-0.008, 1.781, -14.659], [-3.079, -0.0, -12.122], [-1.541, 2.664, -12.122], [-0.003, -0.0, -12.122], [-4.616, 0.888, -10.391], [-1.539, 0.888, -10.39], [-3.078, -1.777, -10.39], [-1.539, -0.888, -9.735], [-4.616, -0.888, -9.735], [-3.078, 1.776, -9.735], [-1.539, 4.44, -7.865], [-3.077, 1.776, -7.865], [-4.616, -0.889, -7.865], [-3.078, -0.001, -7.223], [-4.616, -2.666, -7.223], [-1.539, 2.663, -7.223], [-3.077, -0.001, -5.347], [-0.001, 0.001, -5.347], [-1.541, 2.664, -5.347], [-0.001, 1.777, -4.712], [-1.538, 4.44, -4.712], [-3.078, 1.775, -4.712], [0.0, 1.776, -2.831], [-1.538, 4.441, -2.831], [-3.077, 1.776, -2.831], [-1.538, 0.888, -2.204], [-3.077, -1.776, -2.204], [0.0, 3.553, -2.204], [-1.538, 0.888, -0.317], [-3.077, -1.776, -0.317], [0.0, 3.553, -0.317], [-3.077, 0.0, 0.314], [0.0, 0.0, 0.314], [-1.538, 2.664, 0.314], [-3.077, 0.0, 2.206], [0.0, 0.0, 2.206], [-1.538, 2.664, 2.206], [-1.538, 0.888, 2.831], [-3.077, -1.776, 2.831], [0.0, 3.553, 2.831], [-1.538, 0.889, 4.725], [-3.076, -1.775, 4.725], [0.0, 3.553, 4.725], [0.0, 1.777, 5.345], [-1.538, 4.442, 5.345], [-3.077, 1.777, 5.344], [-4.615, -0.887, 7.245], [-1.539, 4.443, 7.244], [-3.077, 1.779, 7.244], [-4.616, 2.666, 7.864], [-1.538, 2.667, 7.864], [-3.077, 0.003, 7.864], [-4.618, 2.666, 9.772], [-1.541, 2.666, 9.772], [-3.079, 0.001, 9.772], [-4.616, -0.887, 10.374], [-3.078, 1.778, 10.374], [-1.54, 4.442, 10.374], [-1.534, 2.663, 12.528], [-4.61, 2.663, 12.528], [-3.072, -0.001, 12.528], [-4.612, 0.885, 15.13], [-3.074, 3.55, 15.13], [-1.535, 0.885, 15.13], [-1.532, 2.661, 17.718], [-3.071, -0.003, 17.718], [-4.609, 2.661, 17.718], [-4.606, 0.882, 20.288], [-1.53, 0.882, 20.288], [-3.068, 3.547, 20.288], [-1.532, 2.652, 22.896], [-3.07, -0.012, 22.896], [-4.608, 2.652, 22.896]]}, "structure_relaxed_in_r2scan": {"lattice_angstrom": [[0.0, 5.329, 0.0], [-4.615, -2.664, 0.0], [-1.502, -2.687, 40.227]], "species": ["Hf", "Hf", "Hf", "Hf", "Hf", "Hf", "C", "C", "C", "Si", "Si", "Si", "C", "C", "C", "Si", "Si", "Si", "C", "C", "C", "Si", "Si", "Si", "C", "C", "C", "Si", "Si", "Si", "C", "C", "C", "Si", "Si", "Si", "C", "C", "C", "Si", "Si", "Si", "C", "C", "C", "Si", "Si", "Si", "C", "C", "C", "Si", "Si", "Si", "C", "C", "C", "Si", "Si", "Si", "Hf", "Hf", "Hf", "Hf", "Hf", "Hf", "Hf", "Hf", "Hf", "Hf", "Hf", "Hf", "Hf", "Hf", "Hf"], "cartesian_positions_angstrom": [[-3.074, 1.775, -14.659], [-1.535, -0.89, -14.659], [0.003, 1.775, -14.659], [-3.081, 0.002, -12.118], [-1.542, 2.666, -12.118], [-0.004, 0.002, -12.118], [-4.619, 0.89, -10.396], [-1.542, 0.89, -10.396], [-3.08, -1.774, -10.396], [-1.542, -0.886, -9.751], [-4.619, -0.886, -9.751], [-3.081, 1.778, -9.751], [-1.542, 4.443, -7.868], [-3.08, 1.778, -7.868], [-4.618, -0.886, -7.868], [-3.08, 0.002, -7.234], [-4.618, -2.663, -7.234], [-1.541, 2.667, -7.234], [-3.077, -0.0, -5.345], [0.0, -0.001, -5.345], [-1.538, 2.664, -5.345], [-0.0, 1.776, -4.715], [-1.538, 4.441, -4.714], [-3.076, 1.776, -4.714], [0.0, 1.776, -2.831], [-1.538, 4.441, -2.831], [-3.077, 1.776, -2.831], [-1.538, 0.888, -2.204], [-3.077, -1.776, -2.204], [0.0, 3.553, -2.204], [-1.538, 0.888, -0.317], [-3.077, -1.776, -0.317], [0.0, 3.553, -0.317], [-3.077, 0.0, 0.314], [0.0, 0.0, 0.314], [-1.538, 2.664, 0.314], [-3.077, 0.0, 2.206], [0.0, 0.0, 2.206], [-1.538, 2.664, 2.206], [-1.538, 0.888, 2.831], [-3.077, -1.776, 2.831], [0.0, 3.553, 2.831], [-1.539, 0.888, 4.717], [-3.078, -1.776, 4.717], [-0.001, 3.553, 4.717], [-0.001, 1.777, 5.345], [-1.54, 4.44, 5.345], [-3.077, 1.776, 5.344], [-4.616, -0.888, 7.233], [-1.539, 4.44, 7.232], [-3.078, 1.776, 7.232], [-4.616, 2.664, 7.863], [-1.54, 2.664, 7.863], [-3.078, -0.0, 7.863], [-4.616, 2.666, 9.752], [-1.539, 2.666, 9.752], [-3.077, 0.002, 9.752], [-4.616, -0.886, 10.395], [-3.078, 1.778, 10.395], [-1.539, 4.443, 10.395], [-1.535, 2.664, 12.563], [-4.612, 2.664, 12.563], [-3.074, -0.0, 12.563], [-4.625, 0.896, 15.123], [-3.087, 3.56, 15.123], [-1.549, 0.896, 15.123], [-1.524, 2.658, 17.738], [-3.063, -0.007, 17.738], [-4.601, 2.658, 17.738], [-4.618, 0.891, 20.324], [-1.541, 0.891, 20.324], [-3.08, 3.556, 20.324], [-1.517, 2.654, 22.946], [-3.056, -0.011, 22.946], [-4.594, 2.654, 22.946]]}}, {"contact_face": "(0001)", "contact_strains_percent": [-3.8, -3.8], "area_angstrom2": 57.4, "formula": "C61Hf42Si57", "electron_barrier_eV": 0.66, "hole_barrier_eV": 2.24, "interface_energy_J_per_m2": 0.12, "rough_electron_barrier_at_the_opposite_face_eV": 0.4, "k_mesh": [4, 4, 1], "largest_force_eV_per_angstrom": 0.106, "relaxation_settled": true, "thickest_mixed_layer_angstrom": 1.6, "contact_atoms": 42, "contact_atoms_over_3.6_angstrom_from_the_semiconductors": 18, "structure_from_the_learned_potential": {"lattice_angstrom": [[-1.538, 7.993, 0.0], [-6.153, -5.329, 0.0], [-1.125, -1.016, 35.629]], "species": ["Hf", "Hf", "Hf", "Hf", "Hf", "Hf", "Hf", "C", "Hf", "Hf", "Hf", "Hf", "Hf", "Hf", "Hf", "C", "C", "C", "C", "C", "C", "C", "Si", "Si", "Si", "Si", "Si", "Si", "Si", "C", "C", "C", "C", "C", "C", "C", "Si", "Si", "Si", "Si", "Si", "Si", "Si", "C", "C", "C", "C", "C", "C", "C", "Si", "Si", "Si", "Si", "Si", "Si", "Si", "C", "C", "C", "C", "C", "C", "C", "Si", "Si", "Si", "Si", "Si", "Si", "Si", "C", "C", "C", "C", "C", "C", "C", "Si", "Si", "Si", "Si", "Si", "Si", "Si", "C", "C", "C", "C", "C", "C", "C", "Si", "Si", "Si", "Si", "Si", "Si", "Si", "C", "C", "C", "C", "C", "C", "C", "Si", "Si", "Si", "Si", "Si", "Si", "Si", "C", "C", "C", "C", "C", "C", "C", "Si", "Si", "Si", "Si", "Si", "Si", "Si", "C", "C", "Hf", "Hf", "Hf", "Hf", "Hf", "Hf", "Hf", "C", "Si", "C", "Hf", "Hf", "Hf", "Hf", "Hf", "Hf", "Hf", "Hf", "Hf", "Hf", "Hf", "Hf", "Hf", "Hf", "Hf", "Hf", "Hf", "Hf", "Hf", "Hf", "Hf"], "cartesian_positions_angstrom": [[-4.622, -2.682, -15.041], [-1.769, -1.466, -14.802], [-6.546, 2.219, -14.776], [-0.955, 4.521, -14.783], [-1.317, 1.413, -14.775], [-3.67, 3.473, -14.781], [-4.27, 0.406, -14.772], [-3.084, 1.769, -13.426], [-3.059, 5.284, -12.138], [-4.617, -2.668, -12.181], [-0.046, 0.008, -12.124], [-6.128, 0.033, -12.129], [-1.559, 2.72, -12.1], [-3.014, -0.019, -12.099], [-4.662, 2.616, -12.097], [-3.082, 3.549, -10.396], [-1.538, 0.893, -10.394], [-4.611, 0.884, -10.396], [-1.539, 6.216, -10.389], [-6.146, -1.774, -10.39], [-3.079, -1.785, -10.39], [-6.16, 3.559, -10.389], [-1.535, 4.444, -9.741], [-1.538, -0.896, -9.74], [-4.615, -0.898, -9.743], [-6.146, -3.546, -9.742], [-6.16, 1.779, -9.741], [-4.623, 4.445, -9.744], [-3.077, 1.776, -9.728], [-1.539, 4.439, -7.868], [-1.54, -0.889, -7.868], [-6.153, 1.776, -7.869], [-4.615, -0.888, -7.868], [-6.155, -3.553, -7.867], [-4.615, 4.439, -7.869], [-3.077, 1.775, -7.861], [-6.154, -5.329, -7.227], [-4.616, -2.666, -7.226], [-6.153, -0.001, -7.228], [-3.078, 5.327, -7.227], [-3.078, -0.003, -7.224], [-1.538, 2.664, -7.224], [-4.617, 2.665, -7.225], [-4.616, -2.664, -5.347], [-6.154, 0.0, -5.349], [-3.077, -0.001, -5.346], [-4.616, 2.664, -5.347], [-0.002, -0.0, -5.348], [-1.54, 2.664, -5.346], [-3.078, 5.327, -5.348], [-6.154, -3.553, -4.713], [-1.538, 4.441, -4.713], [-4.616, -0.888, -4.713], [-6.154, 1.776, -4.713], [-1.538, -0.89, -4.713], [-3.078, 1.776, -4.713], [-4.616, 4.441, -4.713], [-6.153, -3.553, -2.831], [-1.538, 4.441, -2.831], [-4.615, -0.888, -2.831], [-6.153, 1.776, -2.831], [-1.538, -0.888, -2.831], [-3.077, 1.776, -2.831], [-4.615, 4.441, -2.831], [-1.538, 0.888, -2.204], [-3.077, 3.553, -2.204], [-6.153, -1.776, -2.204], [-1.538, 6.217, -2.204], [-3.077, -1.776, -2.204], [-4.615, 0.888, -2.204], [-6.153, 3.553, -2.204], [-1.538, 0.888, -0.317], [-3.077, 3.553, -0.317], [-6.153, -1.776, -0.317], [-1.538, 6.217, -0.317], [-3.077, -1.776, -0.317], [-4.615, 0.888, -0.317], [-6.153, 3.553, -0.317], [-4.615, -2.664, 0.314], [-6.153, 0.0, 0.314], [-3.077, 0.0, 0.314], [-4.615, 2.664, 0.314], [0.0, 0.0, 0.314], [-1.538, 2.664, 0.314], [-3.077, 5.329, 0.314], [-4.615, -2.664, 2.206], [-6.153, 0.0, 2.206], [-3.077, 0.0, 2.206], [-4.615, 2.664, 2.206], [0.0, 0.0, 2.206], [-1.538, 2.664, 2.206], [-3.077, 5.329, 2.206], [-1.538, 0.888, 2.831], [-3.077, 3.553, 2.831], [-6.153, -1.776, 2.831], [-1.538, 6.217, 2.831], [-3.077, -1.776, 2.831], [-4.615, 0.888, 2.831], [-6.153, 3.553, 2.831], [-1.527, 0.879, 4.712], [-3.075, 3.551, 4.725], [-6.147, -1.76, 4.718], [-1.541, 6.216, 4.719], [-3.09, -1.791, 4.754], [-4.622, 0.899, 4.752], [-6.147, 3.552, 4.728], [-6.142, -3.536, 5.311], [-1.538, 4.441, 5.326], [-4.62, -0.874, 5.375], [-6.182, 1.79, 5.362], [-1.541, -0.902, 5.327], [-3.051, 1.773, 5.324], [-4.611, 4.413, 5.384], [-6.134, -3.493, 7.172], [-3.008, 1.757, 7.2], [-1.548, -0.918, 7.21], [-1.546, 4.442, 7.209], [-6.241, 1.813, 7.291], [-4.629, -0.844, 7.301], [-4.594, 4.359, 7.327], [-4.586, 2.503, 7.834], [-0.125, 0.123, 7.839], [-3.03, -0.004, 7.827], [-6.238, 0.02, 7.853], [-1.483, 2.712, 7.861], [-3.051, 5.298, 7.87], [-4.594, -2.664, 7.891], [-4.462, 1.895, 9.648], [-0.588, 0.46, 9.71], [-4.616, -0.475, 9.974], [-4.462, 4.128, 10.026], [-6.609, 1.857, 10.068], [-1.447, 4.458, 10.234], [-1.867, -1.238, 10.217], [-2.366, 1.641, 10.258], [-5.636, -3.144, 10.386], [-3.612, -2.3, 11.548], [-4.566, 1.835, 11.573], [-1.742, 6.281, 11.606], [-0.69, 0.241, 12.768], [-3.04, 5.253, 12.948], [-3.598, -0.516, 12.891], [-5.626, 3.934, 12.99], [-6.286, 0.846, 13.123], [-6.278, -2.027, 13.086], [-2.846, 2.36, 13.305], [-1.611, 6.586, 15.699], [-4.86, 2.366, 15.614], [-5.81, -3.734, 15.568], [-1.963, 3.638, 15.712], [-4.495, 5.416, 15.638], [-5.268, -0.658, 15.659], [-2.416, 0.466, 15.621], [-0.71, 0.222, 18.218], [-5.515, 4.035, 18.185], [-6.413, -2.023, 18.22], [-2.687, 5.19, 18.277], [-3.571, -0.912, 18.23], [-5.964, 1.022, 18.238], [-3.096, 2.118, 18.238]]}, "structure_relaxed_in_r2scan": {"lattice_angstrom": [[-1.538, 7.993, 0.0], [-6.153, -5.329, 0.0], [-1.124, -1.042, 35.68]], "species": ["Hf", "Hf", "Hf", "Hf", "Hf", "Hf", "Hf", "C", "Hf", "Hf", "Hf", "Hf", "Hf", "Hf", "Hf", "C", "C", "C", "C", "C", "C", "C", "Si", "Si", "Si", "Si", "Si", "Si", "Si", "C", "C", "C", "C", "C", "C", "C", "Si", "Si", "Si", "Si", "Si", "Si", "Si", "C", "C", "C", "C", "C", "C", "C", "Si", "Si", "Si", "Si", "Si", "Si", "Si", "C", "C", "C", "C", "C", "C", "C", "Si", "Si", "Si", "Si", "Si", "Si", "Si", "C", "C", "C", "C", "C", "C", "C", "Si", "Si", "Si", "Si", "Si", "Si", "Si", "C", "C", "C", "C", "C", "C", "C", "Si", "Si", "Si", "Si", "Si", "Si", "Si", "C", "C", "C", "C", "C", "C", "C", "Si", "Si", "Si", "Si", "Si", "Si", "Si", "C", "C", "C", "C", "C", "C", "C", "Si", "Si", "Si", "Si", "Si", "Si", "Si", "C", "C", "Hf", "Hf", "Hf", "Hf", "Hf", "Hf", "Hf", "C", "Si", "C", "Hf", "Hf", "Hf", "Hf", "Hf", "Hf", "Hf", "Hf", "Hf", "Hf", "Hf", "Hf", "Hf", "Hf", "Hf", "Hf", "Hf", "Hf", "Hf", "Hf", "Hf"], "cartesian_positions_angstrom": [[-4.639, -2.675, -14.998], [-1.792, -1.49, -14.864], [-6.578, 2.233, -14.842], [-0.96, 4.554, -14.812], [-1.319, 1.422, -14.784], [-3.688, 3.468, -14.792], [-4.273, 0.414, -14.78], [-3.08, 1.771, -13.446], [-3.076, 5.3, -12.129], [-4.609, -2.665, -12.117], [-0.024, 0.004, -12.118], [-6.119, 0.005, -12.11], [-1.564, 2.708, -12.084], [-3.017, -0.014, -12.082], [-4.656, 2.613, -12.087], [-3.076, 3.542, -10.396], [-1.544, 0.891, -10.391], [-4.608, 0.891, -10.392], [-1.538, 6.214, -10.392], [-6.146, -1.77, -10.391], [-3.071, -1.791, -10.392], [-6.167, 3.555, -10.392], [-1.532, 4.446, -9.753], [-1.533, -0.9, -9.754], [-4.606, -0.896, -9.759], [-6.152, -3.546, -9.756], [-6.162, 1.777, -9.754], [-4.621, 4.435, -9.76], [-3.076, 1.775, -9.732], [-1.537, 4.44, -7.868], [-1.538, -0.889, -7.869], [-6.153, 1.776, -7.87], [-4.612, -0.888, -7.871], [-6.154, -3.552, -7.87], [-4.614, 4.438, -7.872], [-3.076, 1.776, -7.858], [-6.153, -5.328, -7.238], [-4.614, -2.666, -7.239], [-6.151, -0.001, -7.238], [-3.077, 5.327, -7.238], [-3.076, -0.003, -7.234], [-1.536, 2.665, -7.233], [-4.616, 2.665, -7.234], [-4.614, -2.665, -5.347], [-6.152, -0.0, -5.346], [-3.076, -0.001, -5.344], [-4.615, 2.664, -5.344], [0.0, -0.0, -5.346], [-1.537, 2.664, -5.344], [-3.076, 5.328, -5.346], [-6.152, -3.553, -4.717], [-1.538, 4.441, -4.717], [-4.615, -0.889, -4.717], [-6.153, 1.776, -4.716], [-1.537, -0.889, -4.717], [-3.076, 1.776, -4.716], [-4.615, 4.441, -4.716], [-6.153, -3.553, -2.831], [-1.538, 4.441, -2.831], [-4.615, -0.888, -2.831], [-6.153, 1.776, -2.831], [-1.538, -0.888, -2.831], [-3.077, 1.776, -2.831], [-4.615, 4.441, -2.831], [-1.538, 0.888, -2.204], [-3.077, 3.553, -2.204], [-6.153, -1.776, -2.204], [-1.538, 6.217, -2.204], [-3.077, -1.776, -2.204], [-4.615, 0.888, -2.204], [-6.153, 3.553, -2.204], [-1.538, 0.888, -0.317], [-3.077, 3.553, -0.317], [-6.153, -1.776, -0.317], [-1.538, 6.217, -0.317], [-3.077, -1.776, -0.317], [-4.615, 0.888, -0.317], [-6.153, 3.553, -0.317], [-4.615, -2.664, 0.314], [-6.153, 0.0, 0.314], [-3.077, 0.0, 0.314], [-4.615, 2.664, 0.314], [0.0, 0.0, 0.314], [-1.538, 2.664, 0.314], [-3.077, 5.329, 0.314], [-4.615, -2.664, 2.206], [-6.153, 0.0, 2.206], [-3.077, 0.0, 2.206], [-4.615, 2.664, 2.206], [0.0, 0.0, 2.206], [-1.538, 2.664, 2.206], [-3.077, 5.329, 2.206], [-1.538, 0.888, 2.831], [-3.077, 3.553, 2.831], [-6.153, -1.776, 2.831], [-1.538, 6.217, 2.831], [-3.077, -1.776, 2.831], [-4.615, 0.888, 2.831], [-6.153, 3.553, 2.831], [-1.524, 0.886, 4.695], [-3.074, 3.555, 4.717], [-6.146, -1.754, 4.714], [-1.539, 6.217, 4.709], [-3.087, -1.789, 4.746], [-4.621, 0.903, 4.738], [-6.149, 3.56, 4.722], [-6.145, -3.526, 5.32], [-1.539, 4.444, 5.332], [-4.615, -0.868, 5.374], [-6.18, 1.794, 5.355], [-1.539, -0.894, 5.317], [-3.047, 1.775, 5.318], [-4.61, 4.416, 5.392], [-6.153, -3.485, 7.169], [-3.012, 1.757, 7.174], [-1.528, -0.895, 7.178], [-1.552, 4.45, 7.207], [-6.225, 1.817, 7.27], [-4.614, -0.846, 7.29], [-4.594, 4.366, 7.332], [-4.578, 2.485, 7.841], [-0.111, 0.131, 7.84], [-3.008, 0.001, 7.826], [-6.234, 0.025, 7.856], [-1.506, 2.711, 7.902], [-3.052, 5.34, 7.882], [-4.62, -2.663, 7.947], [-4.415, 1.865, 9.636], [-0.582, 0.505, 9.693], [-4.601, -0.44, 9.948], [-4.433, 4.134, 9.979], [-6.599, 1.91, 10.118], [-1.396, 4.465, 10.183], [-1.832, -1.21, 10.259], [-2.312, 1.697, 10.383], [-5.588, -3.119, 10.487], [-3.486, -2.363, 11.52], [-4.566, 1.883, 11.575], [-1.698, 6.212, 11.594], [-0.734, 0.164, 12.923], [-3.028, 5.156, 12.893], [-3.635, -0.621, 12.879], [-5.68, 3.927, 12.992], [-6.251, 0.832, 13.134], [-6.378, -2.13, 13.165], [-2.889, 2.231, 13.404], [-1.64, 6.563, 15.676], [-4.883, 2.377, 15.664], [-5.808, -3.765, 15.611], [-1.975, 3.604, 15.733], [-4.519, 5.407, 15.59], [-5.293, -0.673, 15.665], [-2.424, 0.424, 15.681], [-0.699, 0.199, 18.316], [-5.508, 4.017, 18.269], [-6.421, -2.037, 18.323], [-2.697, 5.171, 18.313], [-3.572, -0.934, 18.275], [-5.968, 0.985, 18.284], [-3.093, 2.105, 18.322]]}}], "notes_on_the_results": {"notes": ["in 1 of its 3 cells the two crystals have mixed, so the interface isn't abrupt: the barrier there is that of the mixed layer found, and not of the contact's own crystal and face, and the interface energy includes the heat of that reaction, as far as this thin cell and short search let it go", "the search could add or remove atoms at the chemical potentials given, as if from a reservoir, and the interface energy includes what that gained; had the two crystals been their only source, with pure elements left over, the same cells would give 0.13 J/m², or less if those elements reacted in turn"]}, "run_times": ["structure search with the learned potential PET-MAD, 3 runs (75 to 160 atoms): 535 to 1,015 s each on 16 vCPUs (AMD EPYC).", "r²SCAN relaxation in our DFT code, 3 runs (75 to 160 atoms): 115 to 140 s each on 16 vCPUs (AMD EPYC).", "r²SCAN single point in our DFT code (92 atoms): 257 s on 16 vCPUs (AMD EPYC).", "r²SCAN single point in our DFT code, 2 runs (75 to 160 atoms): 76 to 183 s each on 16 vCPUs (AMD EPYC)."]}